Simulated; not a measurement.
{"formula": "Na3Cu2O4", "space_group": "P2_1/c", "property": "electric field gradients and quadrupole couplings", "method": {"name": "r²SCAN", "program": "dft", "known_error": "In our tests on 74 crystals, none a known magnet or with a U, 83 quadrupole couplings lay typically 10% from the measured ones, but small ones can be far off, and in four salts with nearly degenerate d orbitals Fe's Mössbauer splittings were mostly 1.6 to 3 times too large."}, "notes": ["The gradients are for atoms at rest. Vzz is the tensor's principal value of largest size. A coupling is the size of eQVzz/h, for the isotope's tabulated quadrupole moment Q (Stone, IAEA, INDC(NDS)-0833, 2021). A site's number counts its element's sites in the structure's order.", "The gradients are those of the magnetic state, whose order, uneven filling of the orbitals or slight distortion can give a site a gradient or an asymmetry that the structure's symmetry forbids. Where it makes a site's atoms differ, the largest is given. An NQR line leaves out the hyperfine field of that order, which would split it.", "The remaining notes are on the crystal's structure and ground state.", "r²SCAN can choose the wrong magnetic order, or give one to a crystal that really has none."], "caution": "Some of these results are doubtful; see the notes after them.", "values": {"sites": {"Na1": {"Vzz_1e21_V_per_m2": -0.84, "asymmetry": 0.68, "isotope": "23Na", "quadrupole_coupling_size_MHz": 2.11, "highest_NQR_line_MHz": 1.13}, "Na2": {"Vzz_1e21_V_per_m2": -1.24, "asymmetry": 0.88, "isotope": "23Na", "quadrupole_coupling_size_MHz": 3.13, "highest_NQR_line_MHz": 1.75}, "Na3": {"Vzz_1e21_V_per_m2": -1.49, "asymmetry": 0.61, "isotope": "23Na", "quadrupole_coupling_size_MHz": 3.74, "highest_NQR_line_MHz": 1.98}, "Cu1": {"Vzz_1e21_V_per_m2": 0.83, "asymmetry": 0.97, "isotope": "63Cu", "quadrupole_coupling_size_MHz": 4.42, "highest_NQR_line_MHz": 2.53}, "Cu2": {"Vzz_1e21_V_per_m2": -9.56, "asymmetry": 0.17, "Vzz_axis": "at 90° to its shortest bond (to O)", "isotope": "63Cu", "quadrupole_coupling_size_MHz": 50.8, "highest_NQR_line_MHz": 25.5}, "O1": {"Vzz_1e21_V_per_m2": 8.25, "asymmetry": 0.66, "isotope": "17O", "quadrupole_coupling_size_MHz": 5.11, "highest_NQR_line_MHz": 1.43}, "O2": {"Vzz_1e21_V_per_m2": 8.9, "asymmetry": 0.78, "isotope": "17O", "quadrupole_coupling_size_MHz": 5.51, "highest_NQR_line_MHz": 1.51}, "O3": {"Vzz_1e21_V_per_m2": 7.8, "asymmetry": 0.67, "isotope": "17O", "quadrupole_coupling_size_MHz": 4.83, "highest_NQR_line_MHz": 1.35}, "O4": {"Vzz_1e21_V_per_m2": 8.37, "asymmetry": 0.66, "isotope": "17O", "quadrupole_coupling_size_MHz": 5.18, "highest_NQR_line_MHz": 1.45}}}, "structure": {"cell": {"a": 5.641, "b": 11.023, "c": 8.227, "beta": 112.77}, "sites": [["Na", "4e", 0.1031, 0.0811, 0.3785], ["Na", "4e", 0.1082, 0.698, 0.8764], ["Na", "4e", 0.134, 0.1097, 0.9533], ["Cu", "4e", 0.4653, 0.5799, 0.2243], ["Cu", "4e", 0.4976, 0.6685, 0.736], ["O", "4e", 0.2381, 0.0567, 0.6945], ["O", "4e", 0.2368, 0.7182, 0.1706], ["O", "4e", 0.274, 0.5438, 0.7122], ["O", "4e", 0.2821, 0.206, 0.2342]], "relaxed_in": "r²SCAN", "starting_structure": "a calculated one from the Materials Project"}, "ground_state": {"method": "r²SCAN", "program": "dft", "energy_above_hull_meV_per_atom": 0, "magnetic_order": "antiferromagnetic"}, "notes_on_the_results": {"notes": ["By Löwdin's projections, Cu1's d orbitals hold 9.32 electrons, and dxy + dx²−y² − (dxz + dyz)/2 − dz² is +0.14, with z along the axis of Vzz; Cu2's d orbitals hold 9.15 electrons, and dxy + dx²−y² − (dxz + dyz)/2 − dz² is −0.68, with z along the axis of Vzz. These counts move charge from anions to cations, so they compare only between sites with like neighbours, and to about 0.03 electron. A positive imbalance makes Vzz more positive, but uneven p orbitals, which aren't counted, often outweigh it.", "Where the asymmetry is near 1, Vzz's sign and axis say little.", "The remaining notes are on the crystal's structure and ground state.", "Against the structure on which the magnetic orders were first compared, the lowest one's relaxation shifts atoms by up to 0.06 Å.", "Without a U, the gap in r²SCAN of a compound with moments on an open d shell can be several times too narrow."]}, "run_times": {"this_property": ["r²SCAN single point with electric field gradients (72 atoms, 120 k-points, spin-polarised): 11 min on 16 vCPUs (AMD EPYC).", "r²SCAN single point (72 atoms, 120 k-points, spin-polarised): 17 min on 16 vCPUs (AMD EPYC).", "Together these used 7.5 vCPU-hours."]}}